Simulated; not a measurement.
{"formula": "Y2NiSb2", "space_group": "P6_3/mmc", "property": "electric field gradients and quadrupole couplings", "method": {"name": "r²SCAN", "program": "our DFT code", "known_error": "In our tests on 74 crystals, 83 quadrupole couplings of various elements lay typically 10% from the measured ones, and within 25% four times in five, though small ones can be far off."}, "notes": ["The gradients are for atoms at rest. Vzz is the tensor's principal value of largest size. A coupling is the size of eQVzz/h, for the isotope's tabulated quadrupole moment Q (Stone, IAEA, INDC(NDS)-0833, 2021). A site's number counts its element's sites in the structure's order.", "Spin–orbit coupling is left out, which can move the gradients at and beside Sb. In our tests it moved some heavy elements' by next to nothing, and Bi's in Bi₂Se₃ by over half.", "The gradient at Ni is less sure than the known error says. In our repeats of gradients over 0.3 × 10²¹ V/m² that passed our other checks, our DFT code's and VASP's sizes differed by over a quarter at 17 of 48 sites of Ni and 12 of 44 of Ir, against 4% of all others."], "caution": "Some of these results are doubtful; see the notes after them.", "structure": {"cell": {"a": 4.35, "c": 14.927}, "sites": [["Y", "4f", "1/3", "2/3", 0.6201], ["Ni", "2b", 0, 0, 0.25], ["Sb", "2a", 0, 0, 0], ["Sb", "2c", "1/3", "2/3", 0.25]], "relaxed_in": "r²SCAN", "starting_structure": "a calculated one from the Alexandria database"}, "values": {"sites": {"Y": {"Vzz_1e21_V_per_m2": -0.57, "asymmetry": 0.0}, "Ni": {"Vzz_1e21_V_per_m2": 1.17, "asymmetry": 0.0, "isotope": "61Ni", "quadrupole_coupling_size_MHz": 4.59, "highest_NQR_line_MHz": 2.29}, "Sb1": {"Vzz_1e21_V_per_m2": 5.45, "asymmetry": 0.0, "Vzz_axis": "along c", "isotope": "121Sb", "quadrupole_coupling_size_MHz": 71.6, "highest_NQR_line_MHz": 21.5}, "Sb2": {"Vzz_1e21_V_per_m2": -5.82, "asymmetry": 0.0, "Vzz_axis": "along c", "isotope": "121Sb", "quadrupole_coupling_size_MHz": 76.4, "highest_NQR_line_MHz": 22.9}}}, "ground_state": {"method": "r²SCAN", "program": "our DFT code", "energy_above_hull_meV_per_atom": 60, "magnetic_order": "none"}, "notes_on_the_results": {"notes": ["By Löwdin's projections, Sb1's p orbital along the axis of Vzz holds 1.31 electrons, and the two across it 1.35 each on average; Sb2's p orbital along the axis of Vzz holds 1.40 electrons, and the two across it 1.30 each on average. These counts move charge from anions to cations, so they compare only between sites with like neighbours, and to about 0.03 electron. In our tests an imbalance of under 0.2 electron followed the gradient poorly.", "At Y and Ni, a coarser mesh of k-points may change the gradient by up to a quarter, or by 0.04 × 10²¹ V/m² where it is small."]}, "run_times": {"this_property": ["Our DFT code, r²SCAN single point with electric field gradients, 2 runs (10 atoms): 10 s (1,125 k-points) and 19 s (2,166 k-points) on 16 vCPUs (AMD EPYC).", "Our DFT code, r²SCAN single point (10 atoms, 576 k-points): 37 s on 4 vCPUs (AMD EPYC).", "Together these used 10 vCPU-minutes."]}}